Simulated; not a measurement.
{"formula": "CsAgSrBr4", "space_group": "P2_1/m", "property": "effective masses", "method": {"name": "r²SCAN+rVV10 without spin–orbit coupling or phonons, as the bare bands' conductivity masses, averaged over each edge's carriers at 300 K", "program": "The DFT code and BoltzTraP2 26.3.1", "known_error": "In our tests against HSE06 with spin–orbit coupling, r²SCAN's mean masses were 8% off for the electrons of 12 semiconductors and 13% off for the holes of nine, which were mostly too light."}, "notes": ["A carrier's mass is the harmonic mean over directions.", "The distance to the next band is the least at one k-point, among the states within 0.1 eV of the edge.", "Coordinates of k are in the reciprocal axes of the conventional cell.", "The remaining notes are on the crystal's structure and ground state.", "r²SCAN+rVV10 puts Cu's and Ag's filled d levels too high, so such a compound's gap is typically 1 to 2 eV too narrow, and can close."], "values": {"electron_mass_mₑ": 0.38, "electron_masses_by_direction_mₑ": {"at 7° from c": 0.37, "along b": 0.38, "at 7° from the normal to the bc plane": 0.41}, "electron_density_of_states_mass_mₑ": 0.37, "effective_density_of_conduction_states_at_300_K_per_cm3": 5.8e+18, "conduction_bottom_at": "Γ", "distance_to_the_next_conduction_band_eV": 1.25, "hole_mass_mₑ": 1.6, "hole_masses_by_direction_mₑ": {"along b": 0.57, "at 3° from the normal to the bc plane": 8.0, "at 3° from c": 24}, "hole_density_of_states_mass_mₑ": 3.5, "effective_density_of_valence_states_at_300_K_per_cm3": 1.6e+20, "valence_top_at": "zone-boundary point k = (0.5, 0, 0)", "distance_to_the_next_valence_band_eV": 0.0}, "structure": {"cell": {"a": 7.099, "b": 7.381, "c": 9.803, "beta": 110.86}, "sites": [["Cs", "2e", 0.2164, 0.25, 0.0497], ["Ag", "2e", 0.7704, 0.25, 0.6833], ["Sr", "2e", 0.2313, 0.25, 0.5563], ["Br", "2e", 0.5364, 0.25, 0.4053], ["Br", "2e", 0.581, 0.25, 0.8663], ["Br", "4f", 0.0403, 0.5155, 0.7106]], "relaxed_in": "r²SCAN+rVV10", "starting_structure": "a calculated one from the Alexandria database"}, "ground_state": {"method": "r²SCAN+rVV10", "program": "dft", "energy_above_hull_meV_per_atom": 45, "magnetic_order": "none"}, "run_times": {"this_property": ["r²SCAN+rVV10 single point with band energies, 5 runs (14 atoms, 24 k-points): from 14 s (bands at 39 k-points) to 31 s (bands at 320 k-points) on 16 vCPUs, summing to 1.9 min.", "r²SCAN+rVV10 single point with band energies (14 atoms, 24 k-points, bands at 5 k-points): 19 s on 4 vCPUs (Intel Xeon).", "BoltzTraP2, band interpolation and Boltzmann transport (14 atoms, 5 bands, 493 irreducible k-points): 25 s on 4 vCPUs (AMD EPYC).", "Together these used 33 vCPU-minutes."]}}